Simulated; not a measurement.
{"formula": "Sr2Au3GaAl4", "space_group": "P-4m2", "property": "electric field gradients and quadrupole couplings", "method": {"name": "r²SCAN", "program": "dft", "known_error": "These runs use's own PAW data, which differ from the ground state's."}, "notes": ["The gradients are for atoms at rest. Vzz is the tensor's principal value of largest size. A coupling is the size of eQVzz/h, for the isotope's tabulated quadrupole moment Q (Stone, IAEA, INDC(NDS)-0833, 2021). A site's number counts its element's sites in the structure's order.", "Spin–orbit coupling is left out, which can move the gradients at and beside Au. In our tests it moved some heavy elements' by next to nothing, and Bi's in Bi₂Se₃ by over half.", "At Sr, Ga, Al1, Al2 and Al3, a coarser mesh of k-points may change the gradient by up to a quarter, or by 0.04 × 10²¹ V/m² where it is small."], "caution": "Some of these results are doubtful; see the notes after them.", "structure": {"cell": {"a": 4.444, "c": 10.707}, "sites": [["Sr", "2g", 0, 0.5, 0.2477], ["Au", "1a", 0, 0, 0], ["Au", "2g", 0, 0.5, 0.6275], ["Ga", "1b", 0.5, 0.5, 0], ["Al", "1c", 0.5, 0.5, 0.5], ["Al", "1d", 0, 0, 0.5], ["Al", "2g", 0, 0.5, 0.8673]], "relaxed_in": "r²SCAN", "starting_structure": "a calculated one from the Alexandria database"}, "values": {"sites": {"Sr": {"Vzz_1e21_V_per_m2": 2.65, "asymmetry": 0.49, "isotope": "87Sr", "quadrupole_coupling_size_MHz": 19.5, "highest_NQR_line_MHz": 3.19}, "Au1": {"Vzz_1e21_V_per_m2": -9.0, "asymmetry": 0.0, "Vzz_axis": "along c", "isotope": "197Au", "quadrupole_coupling_size_MHz": 119, "highest_NQR_line_MHz": 59.5}, "Au2": {"Vzz_1e21_V_per_m2": 1.36, "asymmetry": 0.52, "Vzz_axis": "at right angles to c", "isotope": "197Au", "quadrupole_coupling_size_MHz": 18.0, "highest_NQR_line_MHz": 9.39}, "Ga": {"Vzz_1e21_V_per_m2": -7.07, "asymmetry": 0.0, "isotope": "69Ga", "quadrupole_coupling_size_MHz": 29.2, "highest_NQR_line_MHz": 14.6}, "Al1": {"Vzz_1e21_V_per_m2": -0.19, "asymmetry": 0.0, "isotope": "27Al", "quadrupole_coupling_size_MHz": 0.684, "highest_NQR_line_MHz": 0.205}, "Al2": {"Vzz_1e21_V_per_m2": -0.08, "asymmetry": 0.0, "isotope": "27Al", "quadrupole_coupling_size_MHz": 0.282, "highest_NQR_line_MHz": 0.085}, "Al3": {"Vzz_1e21_V_per_m2": -0.24, "asymmetry": 0.6, "isotope": "27Al", "quadrupole_coupling_size_MHz": 0.858, "highest_NQR_line_MHz": 0.243}}}, "ground_state": {"method": "r²SCAN", "program": "dft", "energy_above_hull_meV_per_atom": 7, "magnetic_order": "none"}, "notes_on_the_results": {"notes": ["At Au2, a coarser mesh of k-points changes the gradient by 23%.", "By Löwdin's projections in the DFT code, Au1's d orbitals hold 9.59 electrons, and dxy + dx²−y² − (dxz + dyz)/2 − dz² is 0.00, with z along the axis of Vzz; Au2's d orbitals hold 9.55 electrons, and dxy + dx²−y² − (dxz + dyz)/2 − dz² is 0.00, with z along the axis of Vzz. These counts move charge from anions to cations, so they compare only between sites with like neighbours, and to about 0.03 electron. A positive imbalance makes Vzz more positive, but uneven p orbitals, which aren't counted, often outweigh it.", "The gradient at Au1 and Au2 is less sure than the known error says. Those of linear gold(I) were 11 to 38% too small, and those of square-planar gold(III) up to 1.9 mm/s off, most of all where the measured one is near zero."]}, "run_times": {"this_property": ["r²SCAN single point with electric field gradients (10 atoms, 1,960 k-points): 3.0 min on 4 vCPUs (Intel Xeon).", "r²SCAN single point with electric field gradients on a coarser k-mesh as a check (10 atoms, 864 k-points): 32 s on 4 vCPUs (Intel Xeon).", "r²SCAN single point (10 atoms, 432 k-points): 37 s on 4 vCPUs (AMD EPYC).", "Together these used 17 vCPU-minutes."]}}